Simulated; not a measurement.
{"material": "amorphous As₉Se₉₁", "nominal_atomic_percent": {"As": 9.0, "Se": 91.0}, "how_its_cells_were_made": "A learned potential (a NEP) cooled 6 melts of about 100 atoms (starting temperature 1200 K) at 0.7 K/ps, under 0.3 GPa, and another, PET-MAD, annealed them. VASP, in r²SCAN+rVV10 without spin, then relaxed each glass's atoms and volume at 0 K. The melts were cooled under a load, which was chosen to bring six trial glasses near their measured densities. So fast a quench leaves more disorder than a real glass has, and the composition may really crystallise or unmix.", "cell": "Number 2 of 6. One cell's values scatter about the glass's.", "atoms_in_the_cell": {"As": 8, "Se": 90}, "structure": {"method": "A learned potential's quench, last relaxed in r²SCAN+rVV10 by our DFT code.", "cubic_cell_side_angstrom": 14.444, "positions_angstrom": {"As": [[0.32, 11.58, 6.39], [9.02, 9.85, 11.85], [4.99, 9.13, 1.13], [2.53, 3.82, 10.83], [0.51, 6.57, 12.18], [6.83, 12.5, 13.07], [3.49, 4.43, 6.17], [1.58, 2.42, 14.12]], "Se": [[9.58, 0.76, 8.79], [6.21, 7.51, 11.45], [3.22, 8.84, 13.92], [1.29, 12.99, 13.87], [8.63, 7.11, 0.54], [12.83, 11.08, 1.44], [2.63, 0.56, 2.28], [12.51, 11.26, 13.57], [11.99, 10.27, 8.52], [13.35, 5.42, 13.61], [0.61, 7.53, 1.82], [12.96, 4.94, 7.1], [11.82, 12.38, 9.46], [11.22, 12.57, 2.33], [11.78, 4.03, 3.59], [1.44, 10.69, 9.54], [6.19, 12.47, 8.17], [12.66, 9.07, 5.24], [13.51, 13.39, 13.25], [6.9, 0.5, 12.99], [4.97, 6.54, 3.59], [3.76, 8.49, 3.13], [7.15, 11.98, 0.94], [14.26, 2.07, 12.54], [0.97, 7.86, 7.87], [9.47, 9.08, 3.52], [13.42, 8.11, 11.01], [5.59, 13.67, 10.08], [0.38, 3.54, 1.43], [11.65, 2.1, 9.3], [0.48, 5.03, 10.36], [5.06, 0.85, 14.42], [6.5, 3.6, 5.13], [4.15, 5.9, 9.05], [9.79, 5.1, 0.8], [14.26, 10.53, 4.29], [13.01, 7.13, 0.76], [12.32, 5.82, 5.04], [8.39, 11.73, 8.61], [3.51, 12.87, 5.01], [5.47, 8.6, 7.03], [4.6, 9.51, 8.96], [2.07, 12.72, 10.49], [0.22, 13.72, 5.24], [7.21, 9.72, 3.79], [8.79, 0.02, 3.51], [13.12, 1.08, 7.88], [2.93, 7.72, 9.51], [6.23, 4.13, 1.17], [8.22, 9.62, 9.54], [7.16, 2.4, 7.06], [9.53, 4.28, 3.01], [1.54, 1.56, 11.03], [9.11, 5.19, 11.71], [2.69, 4.39, 13.17], [11.02, 5.03, 8.49], [1.78, 7.51, 5.75], [6.9, 9.24, 12.92], [1.25, 2.17, 3.25], [1.43, 5.25, 5.19], [6.05, 1.87, 1.83], [13.78, 13.69, 9.21], [2.13, 3.03, 7.63], [11.8, 1.75, 0.94], [5.68, 3.03, 8.8], [7.33, 11.58, 5.22], [9.54, 1.36, 0.21], [4.25, 5.24, 1.7], [11.1, 10.44, 6.3], [2.26, 0.19, 5.95], [9.57, 1.36, 5.24], [8.85, 2.9, 11.19], [6.85, 6.7, 7.43], [10.41, 7.3, 8.35], [4.35, 2.8, 4.61], [1.36, 9.49, 0.74], [2.73, 11.29, 6.58], [10.33, 1.58, 12.4], [4.87, 11.55, 1.33], [6.71, 13.64, 4.25], [9.09, 12.21, 12.31], [12.11, 0.25, 2.73], [8.94, 7.25, 6.52], [1.29, 13.13, 1.79], [6.89, 5.55, 12.52], [3.83, 1.59, 8.47], [10.16, 14.14, 6.86], [0.04, 10.11, 11.49], [4.22, 12.31, 11.43], [9.93, 8.96, 1.23]]}}, "density": {"method": "The volume that VASP's r²SCAN+rVV10 gave after the learned potential's quench.", "known_error": "It was about 4% under the measured density in 32 chalcogenide glasses and films.", "g_per_cm3": 4.25}, "thermal_conductivity": {"method": "Calculated by the harmonic theory of Allen and Feldman, in r²SCAN+rVV10 without spin, by our plane-wave PAW DFT code. That relaxed the cell's atoms again at its volume, to 0.003 eV/Å, and found its force constants by perturbation theory, at 300 eV and Γ. They were interpolated to 4×4×4 wavevectors, with the long-ranged forces of the Born charges. A mode's diffusivity sums its couplings to the others by the heat flux, and we gave that sum's delta function a Gaussian's standard deviation of 0.35 meV, which is four spacings of the lower half of the modes. The modes have Bose–Einstein statistics, and the structure is frozen at every temperature. Anharmonicity, the long free paths of sound waves, any electrons' heat and a film's interfaces are left out.", "known_error": "It usually reads low, and it failed its check on changes. For about 35 chalcogenide glasses and films at room temperature, it gave a median of about 0.75 of the measured value, and 0.6 to 1.15 for eight in ten. Most bulk selenides read about 0.7, as did Ge₂Sb₂Te₅, the best-measured film, while one laboratory's films and two Te-rich glasses mostly read high. It followed the changes among bulk Ge–Ga–Se glasses, but among like tellurides it did worse than assuming none. Other temperatures are unchecked, and many such glasses soften or crystallise below 600 K.", "at_300_k_w_per_m_k": 0.128, "along_x_y_and_z_at_300_k_w_per_m_k": [0.112, 0.152, 0.118], "by_temperature_w_per_m_k": {"100 K": 0.118, "150 K": 0.124, "200 K": 0.126, "250 K": 0.127, "300 K": 0.128, "400 K": 0.128, "500 K": 0.129, "600 K": 0.129}}, "dielectric_response": {"method": "Perturbation theory in r²SCAN+rVV10 by our DFT code, on one shifted k-point, with the ions' part from the harmonic modes at Γ. One soft mode can dominate that part in a cell.", "known_error": "These weren't checked against measurements, and defect levels in a quenched cell's gap can inflate them. In 99 chalcogenide cells the electronic constant was a median 6% above that of a method in VASP, and the static one 9%.", "electronic_dielectric_constant": 7.36, "static_dielectric_constant": 8.77, "mean_born_charges_e": {"As": 1.58, "Se": -0.14}}, "run_times": ["r²SCAN+rVV10 relaxation, perturbation theory with a field and Allen–Feldman sums in our DFT code (98 atoms): 1,226 s on 16 vCPUs (AMD EPYC)."]}